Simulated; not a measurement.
{"formula": "BaMg2Sn2", "space_group": "I4/mmm", "property": "plasma frequency and Fermi velocity", "method": {"name": "r²SCAN", "program": "The DFT code and BoltzTraP2 26.3.1", "known_error": "In our tests on 28 metals, its plasma frequencies missed the measured ones by 13% in the median and were mostly too high, most of all in the magnets Fe and FeSn, at 1.7 and 2.6 times the measured."}, "notes": ["BoltzTraP2 interpolated the bands from 153 irreducible k-points. The sums over the Fermi surface are at 300 K, without spin–orbit coupling. The plasma frequency is Drude's, unscreened. All electrons are taken to have one mean free path λ, which isn't calculated. Correlations that make electrons heavier are left out."], "values": {"plasma_frequency_eV": 1.98, "rms_fermi_velocity_1e5_m_per_s": 4.68, "resistivity_times_mean_free_path_1e-16_ohm_m2": 63.4, "lowest_plasma_frequency_eV": 1.93, "highest_plasma_frequency_eV": 2.01, "resistivity_times_mean_free_path_along_best_axis_1e-16_ohm_m2": 63.1, "resistivity_times_mean_free_path_along_worst_axis_1e-16_ohm_m2": 64.1}, "structure": {"cell": {"a": 4.903, "c": 12.296}, "sites": [["Ba", "2a", 0, 0, 0], ["Mg", "4d", 0, 0.5, 0.25], ["Sn", "4e", 0, 0, 0.3809]], "relaxed_in": "r²SCAN", "starting_structure": "a calculated one from the Alexandria database"}, "ground_state": {"method": "r²SCAN", "program": "dft", "energy_above_hull_meV_per_atom": 0, "magnetic_order": "none"}, "notes_on_the_results": {"notes": ["The plasma frequency is 2.01 eV in the ab plane and 1.93 along c, with a root mean square of 1.98. On their own k-mesh, these sums have 0.20 states per eV and atom at the Fermi level.", "The resistivity times λ is 63.1 × 10⁻¹⁶ Ω m² in the ab plane and 64.1 along c, with a harmonic mean of 63.4."]}, "run_times": {"this_property": ["r²SCAN single point with band energies, 2 runs (5 atoms, 288 k-points): 8 s (bands at 60 k-points) and 8 s (bands at 153 k-points) on 4 vCPUs (AMD EPYC).", "r²SCAN single point with band energies (5 atoms, 288 k-points, bands at 320 k-points): 8 s on 16 vCPUs (AMD EPYC).", "BoltzTraP2, band interpolation and Boltzmann transport, 2 runs (5 atoms, 5 bands): 6 s (153 irreducible k-points) and 7 s (60 irreducible k-points) on 4 vCPUs (AMD EPYC).", "Together these used 4.1 vCPU-minutes."]}}